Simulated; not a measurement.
{"formula": "LiMoSb2O8", "space_group": "Cmmm", "property": "band gap", "method": {"name": "HSE06, without phonons or spin–orbit coupling", "program": "dft", "known_error": "In our one test on a magnet of a 4d or 5d metal HSE06's gap was about 2 eV wider than the measured one, and in 44 magnetic insulators of 3d metals it missed by 0.7 eV on average."}, "notes": ["Whether the gap is direct is judged in the zone of the magnetic cell, which is twice as large as the crystal's primitive cell and folds its bands.", "Spin–orbit coupling, which is left out, may change this gap.", "An atomic sphere holds only a third to three quarters of a 4d or 5d ion's spin.", "The remaining notes are on the crystal's structure and ground state.", "The gap in r²SCAN+U may be too narrow, but a U on Mo or W can also open a gap in a crystal that is really a metal.", "r²SCAN+U can choose the wrong magnetic order, or give one to a crystal that really has none.", "A U can give moments to a compound with one d electron that really has none, as it does the metal SrVO₃, and VO₂, whose ions really pair."], "caution": "Some of these results are doubtful; see the notes after them.", "structure": {"cell": {"a": 6.593, "b": 6.71, "c": 6.121}, "sites": [["Li", "2a", 0, 0, 0], ["Mo", "2d", 0, 0, 0.5], ["Sb", "4l", 0, 0.5, 0.2435], ["O", "4i", 0, 0.3077, 0], ["O", "4j", 0, 0.3054, 0.5], ["O", "8o", 0.2036, 0, 0.2745]], "relaxed_in": "r²SCAN+U (U = 2.7 eV on Mo)", "starting_structure": "a calculated one from the Alexandria database"}, "values": {"band_gap_eV": 1.06, "gap_type": "indirect", "least_direct_gap_eV": 1.09, "band_gap_with_spin_orbit_eV": null, "sizes_of_the_largest_moments_within_atomic_spheres_μB": {"Mo": 0.49}}, "ground_state": {"method": "r²SCAN+U", "program": "dft", "energy_above_hull_meV_per_atom": 68, "band_gap_eV": 0.79, "band_gap_with_spin_orbit_eV": 0.79, "magnetic_order": "antiferromagnetic"}, "notes_on_the_results": {"notes": ["Those differ slightly, which adds to the error of any difference between the runs, and can by itself fail a check.", "HSE06 can hold up moments and open a false gap in a compound of a 4d or 5d metal that is really a metal, as many ruthenates and molybdates are.", "HSE06 with spin–orbit coupling isn't set up here for magnets. The change that the coupling makes in r²SCAN+U would leave a gap of 1.07 eV, but what it does to this partly filled shell there needn't hold in HSE06."]}, "run_times": {"this_property": ["HSE06 single point with band energies, 2 runs (24 atoms, 32 k-points, bands at 4 k-points, spin-polarised): 60 to 69 s each on 16 vCPUs (Intel Xeon).", "PBEsol+U single point (24 atoms, 16 k-points, spin-polarised): 14 s on 4 vCPUs (Intel Xeon).", "PBEsol+U search for the lowest filling of the orbitals (24 atoms, 16 k-points, spin-polarised, light settings): 3.4 min on 4 vCPUs (Intel Xeon).", "PBEsol+U single point (24 atoms, 16 k-points, spin-polarised): 10 s on 4 vCPUs (Intel Xeon).", "Together these used 49 vCPU-minutes."]}}